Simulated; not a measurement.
{"formula": "AgVO2F2", "space_group": "P2_1/m", "property": "band gap under pressure", "method": {"name": "r²SCAN, from cells of slightly less and more volume with the shape and atoms relaxed, at 0 K", "program": "dft", "known_error": "In our tests of r²SCAN on nine mostly stiff crystals without moments, the gap's dE/d ln V was on average 1.0 eV from the measured one and its dE/dP 7 meV per GPa, though a soft crystal's error per GPa can be many times that."}, "notes": ["The remaining notes are on the crystal's structure and ground state.", "r²SCAN puts Cu's and Ag's filled d levels too high, so such a compound's gap is typically 0.8 to 1.5 eV too narrow, and can close."], "caution": "Some of these results are doubtful; see the notes after them.", "structure": {"cell": {"a": 6.589, "b": 3.515, "c": 7.101, "beta": 107.29}, "sites": [["Ag", "2e", 0.1159, 0.25, 0.2529], ["V", "2e", 0.3678, 0.25, 0.7978], ["O", "2e", 0.2068, 0.25, 0.5789], ["O", "2e", 0.5908, 0.25, 0.1302], ["F", "2e", 0.1432, 0.25, 0.9201], ["F", "2e", 0.6196, 0.25, 0.7355]], "relaxed_in": "r²SCAN", "starting_structure": "a calculated one from the Open Quantum Materials Database"}, "values": {"gap_slope_with_pressure_meV_per_GPa": null, "gap_slope_with_log_volume_eV": null, "least_direct_gap_slope_with_log_volume_eV": null, "hydrostatic_bulk_modulus_GPa": 49.5}, "ground_state": {"method": "r²SCAN", "program": "dft", "energy_above_hull_meV_per_atom": 9, "band_gap_eV": 1.31, "magnetic_order": "none"}, "notes_on_the_results": {"notes": ["With 2% less and more volume (steps of 0.02 in ln V), and the shape and atoms relaxed, the pressure changes by +1.03 and −0.95 GPa, which is a bulk modulus of 49.5 GPa. Each 1% of volume changes a by 0.73%, b by 0.04% and c by 0.50%, and the angles too.", "The r²SCAN gap changes by −28 meV when squeezed and by +39 meV when stretched. Those make no single slope. The squeezed side alone gives a dE/d ln V of 1.42 eV and the stretched side 1.97, and neither counts as a result.", "The least direct gap changes by −34 meV when squeezed and by +44 meV when stretched. Those make no single slope. The squeezed side alone gives a dE/d ln V of 1.68 eV and the stretched side 2.19, and neither counts as a result.", "Its elastic constants didn't settle whether the structure is mechanically stable, and these results are for it with its symmetry kept."]}, "run_times": {"this_property": ["r²SCAN relaxation in a fixed cell, 9 runs (12 atoms, 252 k-points): from 8 s (1 step) to 18 s (6 steps) on 16 vCPUs (AMD EPYC), summing to 2.1 min.", "r²SCAN single point with band energies, 3 runs (12 atoms, 60 k-points): from 12 s (bands at 76 k-points) to 13 s (bands at 80 k-points) on 4 vCPUs (AMD EPYC), summing to 37 s.", "Together these used 36 vCPU-minutes."]}}